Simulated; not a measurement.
{"material": "amorphous Tm₂Zr₂O₇ on 4H-SiC", "family": "amorphous insulators on GaN and silicon carbide", "design": {"channel": "4H-SiC", "host": "Zr", "guest": "Tm", "share": 0.5, "nitrogen": 0}, "what": "one periodic stack of amorphous Tm₂Zr₂O₇ and 4H-SiC(0001), with two interfaces", "formula": "Tm16Zr16C120H24O68Si120", "method": "Quenched from the melt with the learned potential PET-MAD, and partly relaxed in r²SCAN (our DFT code) with the channel's inner planes held. The barriers use this stack's line-up, HSE06 edges for the channel, and dielectric-dependent PBE0 edges for the vibrating glass. The channel is two mirrored halves, whose backs are capped with hydrogen and face each other across a gap.", "check_against_measurements": {"summary": "Barriers for holes were compared with 18 photoemission values from three groups, mostly of simple oxides on GaN. A change of insulator within one group's values was 0.63 eV off, against 1.03 eV for predicting no change, but among the metal oxides alone it was hardly better than predicting no change. Barriers for electrons failed the same check (1.6 eV off, no better than no change), and oxynitrides, the interface's own dipole and the other properties are unchecked.", "properties": {"barrier for holes": {"bar": "missed, with an error in a change of 0.63 eV, where 0.5 was allowed and predicting no change gives 1.03", "least_change_taken_as_resolved": "0.65 eV"}}, "failed": {"barrier for electrons": "an error in a change of 1.63 eV, against a bar of 0.50 and 1.60 for predicting no change"}}, "known_limit": "Against 12 measured cases on GaN and SiC, ten of this method's conduction edges were within about 0.8 eV, as often high as low. MgO's was about 3 eV too low, and that of an oxide of Al and Ti 1.5 eV too high. So a change in the barrier for electrons between insulators was no better than predicting none. Where our DFT code holds a lanthanide's 4f shell in the core, it uses pslibrary's PAW files with an added f projector. That projector was set by agreement with VASP, so a repeat in VASP isn't wholly independent.", "caveats": ["The learned potential treated Tm as Lu. DFT has Tm with its 4f shell in the core, so the edges leave out any 4f levels.", "By our own rule, a cell is partly crystallised if its cations' strongest Bragg peak is over half a perfect crystal's. Glassy ones have 0.15 to 0.4 of it, and some lie between.", "The hybrid's gaps of these glasses can miss those of real films by about 2 eV either way. Silica's is 9.9 eV against a measured 8.9 (Afanas'ev and Stesmans, 2000), and MgO's barriers on GaN are 2.3 eV for holes and 0.1 for electrons, against a measured 1.2 and 2.8 (Supardan and colleagues, 2019)."], "quench_ps": 13.8, "partly_crystallised": false, "strongest_bragg_peak_of_the_cations": 0.271, "barriers_ev": {"electrons": 0.471, "holes": 2.228}, "r2scan_gap_at_one_k_point_ev": 2.685, "largest_force_left_ev_angstrom": 0.204, "structure_from_learned_potential": {"lattice_angstrom": [[9.228, 5.328, 0.0], [-9.228, 5.328, 0.0], [0.0, 0.0, 44.369]], "sites_fractional": [["Si", 0.001, 0.4999, 0.6173], ["Si", 0.165, 0.8313, 0.6166], ["Si", 0.002, 0.9996, 0.6186], ["Si", 0.17, 0.3334, 0.6181], ["Si", 0.338, 0.6655, 0.6151], ["Si", 0.3328, 0.1657, 0.6181], ["Si", 0.5002, 0.4998, 0.6181], ["Si", 0.6691, 0.8346, 0.618], ["Si", 0.4976, 0.9971, 0.6185], ["Si", 0.6652, 0.335, 0.6193], ["Si", 0.8345, 0.6669, 0.6165], ["Si", 0.8345, 0.1684, 0.6189], ["C", 0.1679, 0.6648, 0.6031], ["C", 0.3333, 0.9992, 0.6038], ["C", 0.1674, 0.1661, 0.6038], ["C", 0.3354, 0.4982, 0.6027], ["C", 0.5037, 0.8353, 0.6029], ["C", 0.5006, 0.3337, 0.604], ["C", 0.667, 0.6671, 0.6039], ["C", 0.8346, 0.0019, 0.6042], ["C", 0.6657, 0.1673, 0.6053], ["C", 0.8332, 0.4985, 0.6038], ["C", 0.9998, 0.8327, 0.6029], ["C", 0.0009, 0.333, 0.6042], ["Si", 0.1665, 0.666, 0.5606], ["Si", 0.3334, 0.0001, 0.5611], ["Si", 0.1667, 0.1665, 0.5613], ["Si", 0.3337, 0.4992, 0.5606], ["Si", 0.5011, 0.8342, 0.5607], ["Si", 0.5001, 0.3334, 0.5613], ["Si", 0.6664, 0.6669, 0.561], ["Si", 0.8335, 0.0005, 0.5614], ["Si", 0.6663, 0.1668, 0.5617], ["Si", 0.833, 0.4993, 0.561], ["Si", 0.9999, 0.8335, 0.5607], ["Si", 1.0, 0.333, 0.5612], ["C", 0.1667, 0.5, 0.5468], ["C", 0.3333, 0.8333, 0.5468], ["C", 0.1667, 1.0, 0.5468], ["C", 0.3333, 0.3333, 0.5468], ["C", 0.5, 0.6667, 0.5468], ["C", 0.5, 0.1667, 0.5468], ["C", 0.6667, 0.5, 0.5468], ["C", 0.8333, 0.8333, 0.5468], ["C", 0.6667, 1.0, 0.5468], ["C", 0.8333, 0.3333, 0.5468], ["C", 0.0, 0.6667, 0.5468], ["C", 0.0, 0.1667, 0.5468], ["Si", 0.1667, 0.5, 0.5041], ["Si", 0.3333, 0.8333, 0.5041], ["Si", 0.1667, 1.0, 0.5041], ["Si", 0.3333, 0.3333, 0.5041], ["Si", 0.5, 0.6667, 0.5041], ["Si", 0.5, 0.1667, 0.5041], ["Si", 0.6667, 0.5, 0.5041], ["Si", 0.8333, 0.8333, 0.5041], ["Si", 0.6667, 1.0, 0.5041], ["Si", 0.8333, 0.3333, 0.5041], ["Si", 0.0, 0.6667, 0.5041], ["Si", 0.0, 0.1667, 0.5041], ["C", 0.1667, 0.6667, 0.4899], ["C", 0.3333, 0.0, 0.4899], ["C", 0.1667, 0.1667, 0.4899], ["C", 0.3333, 0.5, 0.4899], ["C", 0.5, 0.8333, 0.4899], ["C", 0.5, 0.3333, 0.4899], ["C", 0.6667, 0.6667, 0.4899], ["C", 0.8333, 0.0, 0.4899], ["C", 0.6667, 0.1667, 0.4899], ["C", 0.8333, 0.5, 0.4899], ["C", 0.0, 0.8333, 0.4899], ["C", 0.0, 0.3333, 0.4899], ["Si", 0.1667, 0.6667, 0.4474], ["Si", 0.3333, 0.0, 0.4474], ["Si", 0.1667, 0.1667, 0.4474], ["Si", 0.3333, 0.5, 0.4474], ["Si", 0.5, 0.8333, 0.4474], ["Si", 0.5, 0.3333, 0.4474], ["Si", 0.6667, 0.6667, 0.4474], ["Si", 0.8333, 0.0, 0.4474], ["Si", 0.6667, 0.1667, 0.4474], ["Si", 0.8333, 0.5, 0.4474], ["Si", 0.0, 0.8333, 0.4474], ["Si", 0.0, 0.3333, 0.4474], ["C", 1.0, 0.5, 0.4333], ["C", 0.1667, 0.8333, 0.4333], ["C", 0.0, 0.0, 0.4333], ["C", 0.1667, 0.3333, 0.4333], ["C", 0.3333, 0.6667, 0.4333], ["C", 0.3333, 0.1667, 0.4333], ["C", 0.5, 0.5, 0.4333], ["C", 0.6667, 0.8333, 0.4333], ["C", 0.5, 1.0, 0.4333], ["C", 0.6667, 0.3333, 0.4333], ["C", 0.8333, 0.6667, 0.4333], ["C", 0.8333, 0.1667, 0.4333], ["Si", 1.0, 0.5, 0.3907], ["Si", 0.1667, 0.8333, 0.3907], ["Si", 0.0, 0.0, 0.3907], ["Si", 0.1667, 0.3333, 0.3907], ["Si", 0.3333, 0.6667, 0.3907], ["Si", 0.3333, 0.1667, 0.3907], ["Si", 0.5, 0.5, 0.3907], ["Si", 0.6667, 0.8333, 0.3907], ["Si", 0.5, 1.0, 0.3907], ["Si", 0.6667, 0.3333, 0.3907], ["Si", 0.8333, 0.6667, 0.3907], ["Si", 0.8333, 0.1667, 0.3907], ["C", 0.1667, 0.6667, 0.3764], ["C", 0.3333, 0.0, 0.3764], ["C", 0.1667, 0.1667, 0.3764], ["C", 0.3333, 0.5, 0.3764], ["C", 0.5, 0.8333, 0.3764], ["C", 0.5, 0.3333, 0.3764], ["C", 0.6667, 0.6667, 0.3764], ["C", 0.8333, 0.0, 0.3764], ["C", 0.6667, 0.1667, 0.3764], ["C", 0.8333, 0.5, 0.3764], ["C", 0.0, 0.8333, 0.3764], ["C", 0.0, 0.3333, 0.3764], ["H", 0.1667, 0.6667, 0.3523], ["H", 0.3333, 0.0, 0.3523], ["H", 0.1667, 0.1667, 0.3523], ["H", 0.3333, 0.5, 0.3523], ["H", 0.5, 0.8333, 0.3523], ["H", 0.5, 0.3333, 0.3523], ["H", 0.6667, 0.6667, 0.3523], ["H", 0.8333, 0.0, 0.3523], ["H", 0.6667, 0.1667, 0.3523], ["H", 0.8333, 0.5, 0.3523], ["H", 0.0, 0.8333, 0.3523], ["H", 0.0, 0.3333, 0.3523], ["Si", 0.9966, 0.5062, 1.0], ["Si", 0.1701, 0.838, 0.0007], ["Si", 0.001, 0.0024, 0.0006], ["Si", 0.1699, 0.3411, 0.0004], ["Si", 0.3324, 0.6659, 0.9999], ["Si", 0.3346, 0.171, 0.0003], ["Si", 0.5015, 0.5046, 0.9996], ["Si", 0.6693, 0.8392, 0.0005], ["Si", 0.5002, 0.0099, 0.001], ["Si", 0.6659, 0.3384, 0.9997], ["Si", 0.8354, 0.6708, 0.9999], ["Si", 0.8374, 0.1718, 0.0005], ["C", 0.1676, 0.6694, 0.0138], ["C", 0.3337, 0.005, 0.0151], ["C", 0.1669, 0.171, 0.0136], ["C", 0.3355, 0.5036, 0.0147], ["C", 0.4995, 0.8379, 0.0131], ["C", 0.4998, 0.3371, 0.0142], ["C", 0.6686, 0.6714, 0.0136], ["C", 0.8356, 0.0039, 0.0146], ["C", 0.6697, 0.1723, 0.0139], ["C", 0.8313, 0.5038, 0.0147], ["C", 0.0016, 0.8366, 0.0143], ["C", 0.0023, 0.3399, 0.014], ["Si", 0.1668, 0.6668, 0.0566], ["Si", 0.3334, 0.0009, 0.0572], ["Si", 0.1667, 0.1675, 0.0566], ["Si", 0.3336, 0.5004, 0.057], ["Si", 0.4996, 0.834, 0.0564], ["Si", 0.5, 0.3341, 0.0567], ["Si", 0.667, 0.6672, 0.0565], ["Si", 0.8338, 0.0005, 0.057], ["Si", 0.6673, 0.1679, 0.0567], ["Si", 0.8328, 0.5006, 0.0569], ["Si", 0.0001, 0.8337, 0.0569], ["Si", 0.0005, 0.3347, 0.0567], ["C", 0.1667, 0.5, 0.0708], ["C", 0.3333, 0.8333, 0.0708], ["C", 0.1667, 1.0, 0.0708], ["C", 0.3333, 0.3333, 0.0708], ["C", 0.5, 0.6667, 0.0708], ["C", 0.5, 0.1667, 0.0708], ["C", 0.6667, 0.5, 0.0708], ["C", 0.8333, 0.8333, 0.0708], ["C", 0.6667, 1.0, 0.0708], ["C", 0.8333, 0.3333, 0.0708], ["C", 0.0, 0.6667, 0.0708], ["C", 0.0, 0.1667, 0.0708], ["Si", 0.1667, 0.5, 0.1135], ["Si", 0.3333, 0.8333, 0.1135], ["Si", 0.1667, 1.0, 0.1135], ["Si", 0.3333, 0.3333, 0.1135], ["Si", 0.5, 0.6667, 0.1135], ["Si", 0.5, 0.1667, 0.1135], ["Si", 0.6667, 0.5, 0.1135], ["Si", 0.8333, 0.8333, 0.1135], ["Si", 0.6667, 1.0, 0.1135], ["Si", 0.8333, 0.3333, 0.1135], ["Si", 0.0, 0.6667, 0.1135], ["Si", 0.0, 0.1667, 0.1135], ["C", 0.1667, 0.6667, 0.1277], ["C", 0.3333, 0.0, 0.1277], ["C", 0.1667, 0.1667, 0.1277], ["C", 0.3333, 0.5, 0.1277], ["C", 0.5, 0.8333, 0.1277], ["C", 0.5, 0.3333, 0.1277], ["C", 0.6667, 0.6667, 0.1277], ["C", 0.8333, 0.0, 0.1277], ["C", 0.6667, 0.1667, 0.1277], ["C", 0.8333, 0.5, 0.1277], ["C", 0.0, 0.8333, 0.1277], ["C", 0.0, 0.3333, 0.1277], ["Si", 0.1667, 0.6667, 0.1703], ["Si", 0.3333, 0.0, 0.1703], ["Si", 0.1667, 0.1667, 0.1703], ["Si", 0.3333, 0.5, 0.1703], ["Si", 0.5, 0.8333, 0.1703], ["Si", 0.5, 0.3333, 0.1703], ["Si", 0.6667, 0.6667, 0.1703], ["Si", 0.8333, 0.0, 0.1703], ["Si", 0.6667, 0.1667, 0.1703], ["Si", 0.8333, 0.5, 0.1703], ["Si", 0.0, 0.8333, 0.1703], ["Si", 0.0, 0.3333, 0.1703], ["C", 1.0, 0.5, 0.1843], ["C", 0.1667, 0.8333, 0.1843], ["C", 0.0, 0.0, 0.1843], ["C", 0.1667, 0.3333, 0.1843], ["C", 0.3333, 0.6667, 0.1843], ["C", 0.3333, 0.1667, 0.1843], ["C", 0.5, 0.5, 0.1843], ["C", 0.6667, 0.8333, 0.1843], ["C", 0.5, 1.0, 0.1843], ["C", 0.6667, 0.3333, 0.1843], ["C", 0.8333, 0.6667, 0.1843], ["C", 0.8333, 0.1667, 0.1843], ["Si", 1.0, 0.5, 0.227], ["Si", 0.1667, 0.8333, 0.227], ["Si", 0.0, 0.0, 0.227], ["Si", 0.1667, 0.3333, 0.227], ["Si", 0.3333, 0.6667, 0.227], ["Si", 0.3333, 0.1667, 0.227], ["Si", 0.5, 0.5, 0.227], ["Si", 0.6667, 0.8333, 0.227], ["Si", 0.5, 1.0, 0.227], ["Si", 0.6667, 0.3333, 0.227], ["Si", 0.8333, 0.6667, 0.227], ["Si", 0.8333, 0.1667, 0.227], ["C", 0.1667, 0.6667, 0.2412], ["C", 0.3333, 0.0, 0.2412], ["C", 0.1667, 0.1667, 0.2412], ["C", 0.3333, 0.5, 0.2412], ["C", 0.5, 0.8333, 0.2412], ["C", 0.5, 0.3333, 0.2412], ["C", 0.6667, 0.6667, 0.2412], ["C", 0.8333, 0.0, 0.2412], ["C", 0.6667, 0.1667, 0.2412], ["C", 0.8333, 0.5, 0.2412], ["C", 0.0, 0.8333, 0.2412], ["C", 0.0, 0.3333, 0.2412], ["H", 0.1667, 0.6667, 0.2653], ["H", 0.3333, 0.0, 0.2653], ["H", 0.1667, 0.1667, 0.2653], ["H", 0.3333, 0.5, 0.2653], ["H", 0.5, 0.8333, 0.2653], ["H", 0.5, 0.3333, 0.2653], ["H", 0.6667, 0.6667, 0.2653], ["H", 0.8333, 0.0, 0.2653], ["H", 0.6667, 0.1667, 0.2653], ["H", 0.8333, 0.5, 0.2653], ["H", 0.0, 0.8333, 0.2653], ["H", 0.0, 0.3333, 0.2653], ["O", 0.9929, 0.4976, 0.6553], ["O", 0.3298, 0.9112, 0.8292], ["O", 0.8116, 0.1812, 0.7814], ["Zr", 0.026, 0.832, 0.9338], ["Zr", 0.4362, 0.5985, 0.6889], ["Tm", 0.858, 0.8331, 0.6847], ["O", 0.3683, 0.4773, 0.8519], ["O", 0.6777, 0.2643, 0.8277], ["O", 0.4343, 0.7354, 0.8216], ["O", 0.5759, 0.8981, 0.771], ["O", 0.3949, 0.4167, 0.7108], ["O", 0.9134, 0.692, 0.714], ["O", 0.8301, 0.3648, 0.9098], ["O", 0.351, 0.3397, 0.9104], ["O", 0.8307, 0.1719, 0.6566], ["O", 0.3324, 0.168, 0.9634], ["Zr", 0.675, 0.0035, 0.6835], ["Tm", 0.815, 0.7236, 0.8756], ["O", 0.9805, 0.5093, 0.9636], ["O", 0.3376, 0.6564, 0.9627], ["O", 0.5077, 0.1402, 0.7771], ["Tm", 0.9039, 0.3752, 0.8075], ["O", 0.8472, 0.6747, 0.9626], ["Tm", 0.4241, 0.8218, 0.8687], ["O", 0.4792, 0.7033, 0.9043], ["Tm", 0.4771, 0.3582, 0.872], ["Zr", 0.4674, 0.2997, 0.6874], ["O", 0.6637, 0.4425, 0.7128], ["Tm", 0.7789, 0.9953, 0.7539], ["O", 0.3618, 0.2083, 0.8303], ["Zr", 0.8415, 0.5168, 0.6848], ["O", 0.3417, 0.1717, 0.6547], ["O", 0.3692, 0.9006, 0.9086], ["O", 0.1935, 0.0142, 0.9132], ["Zr", 0.657, 0.5832, 0.7452], ["Zr", 0.1588, 0.4513, 0.8593], ["O", 0.9981, 0.9868, 0.6545], ["O", 0.5124, 0.5009, 0.7812], ["Zr", 0.7709, 0.4907, 0.9301], ["O", 0.7981, 0.772, 0.7656], ["O", 0.4788, 0.1651, 0.716], ["Tm", 0.4906, 0.8509, 0.9392], ["O", 0.6638, 0.3506, 0.6572], ["Zr", 0.2072, 0.9965, 0.8249], ["Tm", 0.5875, 0.0305, 0.8076], ["Tm", 0.4422, 0.9539, 0.7412], ["O", 0.1432, 0.4705, 0.8107], ["O", 0.9464, 0.6673, 0.9062], ["Tm", 0.0006, 0.3673, 0.9339], ["O", 0.1862, 0.4743, 0.9057], ["O", 0.8337, 0.6612, 0.6537], ["O", 0.6593, 0.3449, 0.9632], ["O", 0.8901, 0.3946, 0.7123], ["Zr", 0.555, 0.3239, 0.8026], ["O", 0.2701, 0.7853, 0.7691], ["O", 0.2361, 0.8674, 0.7163], ["O", 0.1787, 0.3529, 0.9629], ["O", 0.6727, 0.0839, 0.7245], ["Zr", 0.4035, 0.0838, 0.9271], ["O", 0.6743, 0.8365, 0.6559], ["O", 0.9908, 0.1778, 0.9121], ["O", 0.6171, 0.9969, 0.8526], ["Zr", 0.3764, 0.5244, 0.9291], ["Tm", 0.8912, 0.7496, 0.8063], ["O", 0.7217, 0.7556, 0.8336], ["O", 0.1734, 0.8438, 0.9641], ["O", 0.0016, 0.626, 0.7974], ["Tm", 0.7235, 0.1967, 0.8754], ["O", 0.675, 0.8563, 0.9636], ["O", 0.1635, 0.8183, 0.6531], ["O", 0.4983, 0.5002, 0.6554], ["Tm", 0.1702, 0.1823, 0.9335], ["Tm", 0.0803, 0.7722, 0.75], ["O", 0.632, 0.6904, 0.7113], ["O", 0.354, 0.6691, 0.6516], ["O", 0.479, 0.8294, 0.7031], ["O", 0.6557, 0.5287, 0.8991], ["O", 0.0001, 0.9977, 0.9628], ["Zr", 0.2876, 0.7843, 0.6814], ["O", 0.6708, 0.0233, 0.912], ["O", 0.0191, 0.863, 0.8459], ["O", 0.493, 0.0243, 0.964], ["Zr", 0.5208, 0.6074, 0.8205], ["O", 0.4993, 0.5133, 0.9631], ["O", 0.726, 0.4453, 0.7731], ["Zr", 0.2241, 0.6866, 0.8086], ["O", 0.1986, 0.6498, 0.8568], ["O", 0.8725, 0.8702, 0.9104], ["Tm", 0.0504, 0.3747, 0.6853], ["O", 0.4928, 0.98, 0.6557], ["O", 0.8536, 0.1731, 0.9639], ["Tm", 0.6913, 0.2802, 0.7393], ["O", 0.5307, 0.2089, 0.8943], ["O", 0.8383, 0.9949, 0.7077], ["O", 0.9422, 0.322, 0.8527], ["O", 0.2275, 0.5766, 0.7007], ["O", 0.0966, 0.9244, 0.7862], ["Zr", 0.8243, 0.0089, 0.9317], ["O", 0.6214, 0.483, 0.8355], ["O", 0.1758, 0.343, 0.6544]]}, "structure_after_r2scan": {"lattice_angstrom": [[9.228, 5.328, 0.0], [-9.228, 5.328, 0.0], [0.0, 0.0, 44.369]], "sites_fractional": [["Si", 0.002, 0.499, 0.6177], ["Si", 0.1665, 0.83, 0.6171], ["Si", 0.0009, 0.9975, 0.6186], ["Si", 0.1697, 0.3319, 0.6179], ["Si", 0.3356, 0.6643, 0.6154], ["Si", 0.3315, 0.1639, 0.6177], ["Si", 0.4986, 0.4979, 0.6179], ["Si", 0.6678, 0.8318, 0.6175], ["Si", 0.5005, 0.9992, 0.6172], ["Si", 0.6639, 0.3328, 0.6184], ["Si", 0.8338, 0.6651, 0.6166], ["Si", 0.8325, 0.1652, 0.6182], ["C", 0.1672, 0.6637, 0.603], ["C", 0.3333, 0.9982, 0.6037], ["C", 0.1661, 0.1644, 0.6037], ["C", 0.3344, 0.4978, 0.6027], ["C", 0.5021, 0.8332, 0.6031], ["C", 0.4993, 0.3323, 0.6038], ["C", 0.6661, 0.6649, 0.6038], ["C", 0.8335, 0.9995, 0.604], ["C", 0.6671, 0.1678, 0.6041], ["C", 0.8337, 0.4975, 0.604], ["C", 0.0005, 0.8313, 0.6032], ["C", 0.0003, 0.3316, 0.6044], ["Si", 0.1663, 0.6657, 0.5607], ["Si", 0.3332, 0.9997, 0.5611], ["Si", 0.1664, 0.1661, 0.5613], ["Si", 0.3336, 0.4991, 0.5607], ["Si", 0.5008, 0.8336, 0.5607], ["Si", 0.4998, 0.3332, 0.5611], ["Si", 0.6663, 0.6664, 0.561], ["Si", 0.8334, 0.0, 0.5613], ["Si", 0.6668, 0.1672, 0.5612], ["Si", 0.8334, 0.4992, 0.5611], ["Si", 0.0002, 0.8332, 0.561], ["Si", 0.9999, 0.3328, 0.5613], ["C", 0.1667, 0.5, 0.5468], ["C", 0.3333, 0.8333, 0.5468], ["C", 0.1667, 1.0, 0.5468], ["C", 0.3333, 0.3333, 0.5468], ["C", 0.5, 0.6667, 0.5468], ["C", 0.5, 0.1667, 0.5468], ["C", 0.6667, 0.5, 0.5468], ["C", 0.8333, 0.8333, 0.5468], ["C", 0.6667, 1.0, 0.5468], ["C", 0.8333, 0.3333, 0.5468], ["C", 0.0, 0.6667, 0.5468], ["C", 0.0, 0.1667, 0.5468], ["Si", 0.1667, 0.5, 0.5041], ["Si", 0.3333, 0.8333, 0.5041], ["Si", 0.1667, 1.0, 0.5041], ["Si", 0.3333, 0.3333, 0.5041], ["Si", 0.5, 0.6667, 0.5041], ["Si", 0.5, 0.1667, 0.5041], ["Si", 0.6667, 0.5, 0.5041], ["Si", 0.8333, 0.8333, 0.5041], ["Si", 0.6667, 1.0, 0.5041], ["Si", 0.8333, 0.3333, 0.5041], ["Si", 0.0, 0.6667, 0.5041], ["Si", 0.0, 0.1667, 0.5041], ["C", 0.1667, 0.6667, 0.4899], ["C", 0.3333, 0.0, 0.4899], ["C", 0.1667, 0.1667, 0.4899], ["C", 0.3333, 0.5, 0.4899], ["C", 0.5, 0.8333, 0.4899], ["C", 0.5, 0.3333, 0.4899], ["C", 0.6667, 0.6667, 0.4899], ["C", 0.8333, 0.0, 0.4899], ["C", 0.6667, 0.1667, 0.4899], ["C", 0.8333, 0.5, 0.4899], ["C", 0.0, 0.8333, 0.4899], ["C", 0.0, 0.3333, 0.4899], ["Si", 0.1667, 0.6667, 0.4474], ["Si", 0.3333, 0.0, 0.4474], ["Si", 0.1667, 0.1667, 0.4474], ["Si", 0.3333, 0.5, 0.4474], ["Si", 0.5, 0.8333, 0.4474], ["Si", 0.5, 0.3333, 0.4474], ["Si", 0.6667, 0.6667, 0.4474], ["Si", 0.8333, 0.0, 0.4474], ["Si", 0.6667, 0.1667, 0.4474], ["Si", 0.8333, 0.5, 0.4474], ["Si", 0.0, 0.8333, 0.4474], ["Si", 0.0, 0.3333, 0.4474], ["C", 1.0, 0.5, 0.4333], ["C", 0.1667, 0.8333, 0.4333], ["C", 0.0, 0.0, 0.4333], ["C", 0.1667, 0.3333, 0.4333], ["C", 0.3333, 0.6667, 0.4333], ["C", 0.3333, 0.1667, 0.4333], ["C", 0.5, 0.5, 0.4333], ["C", 0.6667, 0.8333, 0.4333], ["C", 0.5, 1.0, 0.4333], ["C", 0.6667, 0.3333, 0.4333], ["C", 0.8333, 0.6667, 0.4333], ["C", 0.8333, 0.1667, 0.4333], ["Si", 1.0, 0.5, 0.3907], ["Si", 0.1667, 0.8333, 0.3907], ["Si", 0.0, 0.0, 0.3907], ["Si", 0.1667, 0.3333, 0.3907], ["Si", 0.3333, 0.6667, 0.3907], ["Si", 0.3333, 0.1667, 0.3907], ["Si", 0.5, 0.5, 0.3907], ["Si", 0.6667, 0.8333, 0.3907], ["Si", 0.5, 1.0, 0.3907], ["Si", 0.6667, 0.3333, 0.3907], ["Si", 0.8333, 0.6667, 0.3907], ["Si", 0.8333, 0.1667, 0.3907], ["C", 0.1667, 0.6667, 0.3764], ["C", 0.3333, 0.0, 0.3764], ["C", 0.1667, 0.1667, 0.3764], ["C", 0.3333, 0.5, 0.3764], ["C", 0.5, 0.8333, 0.3764], ["C", 0.5, 0.3333, 0.3764], ["C", 0.6667, 0.6667, 0.3764], ["C", 0.8333, 0.0, 0.3764], ["C", 0.6667, 0.1667, 0.3764], ["C", 0.8333, 0.5, 0.3764], ["C", 0.0, 0.8333, 0.3764], ["C", 0.0, 0.3333, 0.3764], ["H", 0.1667, 0.6667, 0.3523], ["H", 0.3333, 0.0, 0.3523], ["H", 0.1667, 0.1667, 0.3523], ["H", 0.3333, 0.5, 0.3523], ["H", 0.5, 0.8333, 0.3523], ["H", 0.5, 0.3333, 0.3523], ["H", 0.6667, 0.6667, 0.3523], ["H", 0.8333, 0.0, 0.3523], ["H", 0.6667, 0.1667, 0.3523], ["H", 0.8333, 0.5, 0.3523], ["H", 0.0, 0.8333, 0.3523], ["H", 0.0, 0.3333, 0.3523], ["Si", 0.9949, 0.5033, 0.9997], ["Si", 0.168, 0.8351, 0.0002], ["Si", 0.9983, 0.9984, 0.0008], ["Si", 0.1677, 0.3381, 0.0002], ["Si", 0.33, 0.662, 1.0], ["Si", 0.3332, 0.1675, 0.0002], ["Si", 0.4993, 0.501, 0.9994], ["Si", 0.6678, 0.8361, 0.0007], ["Si", 0.4979, 0.0056, 0.0009], ["Si", 0.664, 0.3347, 0.0], ["Si", 0.8322, 0.6661, 0.9999], ["Si", 0.8357, 0.1693, 0.0005], ["C", 0.166, 0.6671, 0.0136], ["C", 0.3319, 0.0017, 0.015], ["C", 0.1653, 0.1681, 0.0133], ["C", 0.3337, 0.5002, 0.0147], ["C", 0.4978, 0.8346, 0.0131], ["C", 0.4981, 0.3342, 0.0141], ["C", 0.6664, 0.6681, 0.0136], ["C", 0.8339, 0.0015, 0.0147], ["C", 0.6676, 0.1688, 0.0138], ["C", 0.8298, 0.5006, 0.0147], ["C", 0.9994, 0.8329, 0.0141], ["C", 0.0008, 0.3376, 0.0139], ["Si", 0.1664, 0.6664, 0.0564], ["Si", 0.333, 0.0003, 0.057], ["Si", 0.1664, 0.167, 0.0565], ["Si", 0.3333, 0.4998, 0.0569], ["Si", 0.4992, 0.8333, 0.0564], ["Si", 0.4996, 0.3336, 0.0566], ["Si", 0.6666, 0.6666, 0.0565], ["Si", 0.8335, 0.0002, 0.057], ["Si", 0.6669, 0.1672, 0.0566], ["Si", 0.8325, 0.5, 0.0568], ["Si", 0.9997, 0.8329, 0.0567], ["Si", 0.0003, 0.3343, 0.0566], ["C", 0.1667, 0.5, 0.0708], ["C", 0.3333, 0.8333, 0.0708], ["C", 0.1667, 1.0, 0.0708], ["C", 0.3333, 0.3333, 0.0708], ["C", 0.5, 0.6667, 0.0708], ["C", 0.5, 0.1667, 0.0708], ["C", 0.6667, 0.5, 0.0708], ["C", 0.8333, 0.8333, 0.0708], ["C", 0.6667, 1.0, 0.0708], ["C", 0.8333, 0.3333, 0.0708], ["C", 0.0, 0.6667, 0.0708], ["C", 0.0, 0.1667, 0.0708], ["Si", 0.1667, 0.5, 0.1135], ["Si", 0.3333, 0.8333, 0.1135], ["Si", 0.1667, 1.0, 0.1135], ["Si", 0.3333, 0.3333, 0.1135], ["Si", 0.5, 0.6667, 0.1135], ["Si", 0.5, 0.1667, 0.1135], ["Si", 0.6667, 0.5, 0.1135], ["Si", 0.8333, 0.8333, 0.1135], ["Si", 0.6667, 1.0, 0.1135], ["Si", 0.8333, 0.3333, 0.1135], ["Si", 0.0, 0.6667, 0.1135], ["Si", 0.0, 0.1667, 0.1135], ["C", 0.1667, 0.6667, 0.1277], ["C", 0.3333, 0.0, 0.1277], ["C", 0.1667, 0.1667, 0.1277], ["C", 0.3333, 0.5, 0.1277], ["C", 0.5, 0.8333, 0.1277], ["C", 0.5, 0.3333, 0.1277], ["C", 0.6667, 0.6667, 0.1277], ["C", 0.8333, 0.0, 0.1277], ["C", 0.6667, 0.1667, 0.1277], ["C", 0.8333, 0.5, 0.1277], ["C", 0.0, 0.8333, 0.1277], ["C", 0.0, 0.3333, 0.1277], ["Si", 0.1667, 0.6667, 0.1703], ["Si", 0.3333, 0.0, 0.1703], ["Si", 0.1667, 0.1667, 0.1703], ["Si", 0.3333, 0.5, 0.1703], ["Si", 0.5, 0.8333, 0.1703], ["Si", 0.5, 0.3333, 0.1703], ["Si", 0.6667, 0.6667, 0.1703], ["Si", 0.8333, 0.0, 0.1703], ["Si", 0.6667, 0.1667, 0.1703], ["Si", 0.8333, 0.5, 0.1703], ["Si", 0.0, 0.8333, 0.1703], ["Si", 0.0, 0.3333, 0.1703], ["C", 1.0, 0.5, 0.1843], ["C", 0.1667, 0.8333, 0.1843], ["C", 0.0, 0.0, 0.1843], ["C", 0.1667, 0.3333, 0.1843], ["C", 0.3333, 0.6667, 0.1843], ["C", 0.3333, 0.1667, 0.1843], ["C", 0.5, 0.5, 0.1843], ["C", 0.6667, 0.8333, 0.1843], ["C", 0.5, 1.0, 0.1843], ["C", 0.6667, 0.3333, 0.1843], ["C", 0.8333, 0.6667, 0.1843], ["C", 0.8333, 0.1667, 0.1843], ["Si", 1.0, 0.5, 0.227], ["Si", 0.1667, 0.8333, 0.227], ["Si", 0.0, 0.0, 0.227], ["Si", 0.1667, 0.3333, 0.227], ["Si", 0.3333, 0.6667, 0.227], ["Si", 0.3333, 0.1667, 0.227], ["Si", 0.5, 0.5, 0.227], ["Si", 0.6667, 0.8333, 0.227], ["Si", 0.5, 1.0, 0.227], ["Si", 0.6667, 0.3333, 0.227], ["Si", 0.8333, 0.6667, 0.227], ["Si", 0.8333, 0.1667, 0.227], ["C", 0.1667, 0.6667, 0.2412], ["C", 0.3333, 0.0, 0.2412], ["C", 0.1667, 0.1667, 0.2412], ["C", 0.3333, 0.5, 0.2412], ["C", 0.5, 0.8333, 0.2412], ["C", 0.5, 0.3333, 0.2412], ["C", 0.6667, 0.6667, 0.2412], ["C", 0.8333, 0.0, 0.2412], ["C", 0.6667, 0.1667, 0.2412], ["C", 0.8333, 0.5, 0.2412], ["C", 0.0, 0.8333, 0.2412], ["C", 0.0, 0.3333, 0.2412], ["H", 0.1667, 0.6667, 0.2653], ["H", 0.3333, 0.0, 0.2653], ["H", 0.1667, 0.1667, 0.2653], ["H", 0.3333, 0.5, 0.2653], ["H", 0.5, 0.8333, 0.2653], ["H", 0.5, 0.3333, 0.2653], ["H", 0.6667, 0.6667, 0.2653], ["H", 0.8333, 0.0, 0.2653], ["H", 0.6667, 0.1667, 0.2653], ["H", 0.8333, 0.5, 0.2653], ["H", 0.0, 0.8333, 0.2653], ["H", 0.0, 0.3333, 0.2653], ["O", 0.0007, 0.4976, 0.6561], ["O", 0.2883, 0.8767, 0.8308], ["O", 0.8186, 0.1995, 0.7719], ["Zr", 0.0121, 0.8173, 0.9339], ["Zr", 0.4244, 0.5854, 0.6887], ["Tm", 0.8545, 0.8303, 0.685], ["O", 0.342, 0.4511, 0.8509], ["O", 0.6491, 0.2274, 0.8267], ["O", 0.407, 0.7138, 0.8206], ["O", 0.5666, 0.8892, 0.7712], ["O", 0.409, 0.4158, 0.713], ["O", 0.9154, 0.6838, 0.7109], ["O", 0.8161, 0.3504, 0.9089], ["O", 0.3364, 0.329, 0.9096], ["O", 0.827, 0.1638, 0.656], ["O", 0.3287, 0.1604, 0.9632], ["Zr", 0.6563, 0.9879, 0.6815], ["Tm", 0.7844, 0.7112, 0.8772], ["O", 0.9792, 0.5055, 0.9633], ["O", 0.3339, 0.6491, 0.9628], ["O", 0.4802, 0.1119, 0.7765], ["Tm", 0.8762, 0.3504, 0.8064], ["O", 0.8392, 0.6652, 0.9625], ["Tm", 0.388, 0.7804, 0.8705], ["O", 0.476, 0.6898, 0.9044], ["Tm", 0.4588, 0.3355, 0.8715], ["Zr", 0.4664, 0.2889, 0.6867], ["O", 0.6614, 0.4311, 0.7125], ["Tm", 0.7691, 0.997, 0.7526], ["O", 0.3359, 0.1785, 0.8312], ["Zr", 0.8369, 0.5076, 0.6837], ["O", 0.337, 0.1685, 0.6543], ["O", 0.3555, 0.8781, 0.9096], ["O", 0.1805, 0.0004, 0.9128], ["Zr", 0.6254, 0.5557, 0.7431], ["Zr", 0.13, 0.4177, 0.8591], ["O", 0.9939, 0.9846, 0.6546], ["O", 0.4877, 0.4809, 0.7803], ["Zr", 0.7571, 0.4763, 0.9295], ["O", 0.7947, 0.7294, 0.7635], ["O", 0.4683, 0.1515, 0.7152], ["Tm", 0.4899, 0.8405, 0.9395], ["O", 0.6601, 0.3445, 0.6563], ["Zr", 0.1693, 0.9675, 0.828], ["Tm", 0.5145, 0.9714, 0.8093], ["Tm", 0.4201, 0.9351, 0.7398], ["O", 0.1171, 0.442, 0.8106], ["O", 0.9265, 0.6549, 0.9058], ["Tm", 0.9932, 0.3621, 0.9333], ["O", 0.1794, 0.4697, 0.9047], ["O", 0.8285, 0.6568, 0.6536], ["O", 0.6569, 0.338, 0.9635], ["O", 0.878, 0.3761, 0.71], ["Zr", 0.5286, 0.2911, 0.8019], ["O", 0.2523, 0.7758, 0.7716], ["O", 0.2106, 0.8363, 0.7177], ["O", 0.1745, 0.3477, 0.9624], ["O", 0.6485, 0.0583, 0.723], ["Zr", 0.3863, 0.061, 0.9276], ["O", 0.6716, 0.8313, 0.6555], ["O", 0.9884, 0.1724, 0.9117], ["O", 0.5746, 0.9632, 0.8538], ["Zr", 0.3673, 0.5114, 0.9295], ["Tm", 0.8504, 0.704, 0.8076], ["O", 0.6888, 0.7309, 0.8334], ["O", 0.1696, 0.8415, 0.9634], ["O", 0.9762, 0.5963, 0.7962], ["Tm", 0.699, 0.1691, 0.8749], ["O", 0.6744, 0.8518, 0.9638], ["O", 0.1677, 0.8144, 0.6535], ["O", 0.4937, 0.4955, 0.6554], ["Tm", 0.164, 0.1715, 0.9344], ["Tm", 0.0508, 0.7534, 0.7522], ["O", 0.6245, 0.6898, 0.7116], ["O", 0.3431, 0.6632, 0.6521], ["O", 0.4457, 0.8052, 0.701], ["O", 0.6356, 0.508, 0.899], ["O", 0.9944, 0.9905, 0.963], ["Zr", 0.236, 0.7267, 0.6842], ["O", 0.6664, 0.0125, 0.9121], ["O", 0.9792, 0.8257, 0.8472], ["O", 0.4883, 0.0137, 0.9638], ["Zr", 0.4913, 0.5804, 0.8197], ["O", 0.4954, 0.5055, 0.9628], ["O", 0.6991, 0.415, 0.7739], ["Zr", 0.192, 0.6561, 0.8089], ["O", 0.1654, 0.6163, 0.8561], ["O", 0.8627, 0.8626, 0.9112], ["Tm", 0.0222, 0.3264, 0.6846], ["O", 0.5142, 0.9995, 0.6539], ["O", 0.852, 0.171, 0.9638], ["Tm", 0.6875, 0.2638, 0.739], ["O", 0.5114, 0.187, 0.8946], ["O", 0.8435, 0.0039, 0.707], ["O", 0.9158, 0.2861, 0.8516], ["O", 0.2089, 0.533, 0.7016], ["O", 0.0654, 0.8989, 0.7894], ["Zr", 0.8228, 0.0064, 0.9325], ["O", 0.6005, 0.4594, 0.8341], ["O", 0.1752, 0.3392, 0.6543]]}, "definitions": "The barrier for holes is the channel's valence edge less the insulator's, and that for electrons is the insulator's conduction edge less the channel's. By our own rule, the glass's valence edge passes over one filled level for every 20 anions, which in oxides usually puts it 0.2 to 0.7 eV under the highest, and with nitrogen can put it further. Its conduction edge passes over up to as many empty levels that are spread over fewer than ten atoms.", "run_times": ["r²SCAN and HSE06 on the channel's crystal in our DFT code (8 atoms): 8 s on 16 vCPUs (Intel Xeon).", "melt, quench and vibrations of the glass with PET-MAD, 6 runs (99 atoms): 1,670 to 2,918 s each on 4 vCPUs (AMD EPYC).", "r²SCAN relaxation of the glass in our DFT code, 6 runs (99 atoms): 183 to 758 s each on 16 vCPUs (Intel Xeon).", "levels of the glass in our DFT code, once with HSE06 and twice with dielectric-dependent PBE0, 6 runs (99 atoms): 247 to 426 s each on 16 vCPUs (Intel Xeon).", "melt and quench of the insulator on the channel with PET-MAD, 10 runs (268 atoms): 1,160 to 2,549 s each on 16 vCPUs (AMD EPYC).", "r²SCAN relaxation of the stack in our DFT code, 10 runs (364 atoms): 274 to 858 s each on 16 vCPUs (Intel Xeon)."]}